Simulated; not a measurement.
{"formula": "AgHg2InS4", "space_group": "I-42m", "property": "refractive index and optical absorption", "method": {"name": "r²SCAN+rVV10 by independent particles, moved to HSE06's gap, without excitons, local fields, phonons or spin–orbit coupling", "program": "dft", "known_error": "In our tests on 54 crystals with direct gaps over 1.2 eV, it missed the refractive index measured below the gap by 3% on average, while Abbe numbers were about a quarter too high, and absorption near the edge was often only half the measured."}, "notes": ["The onsets share the error of HSE06's gap. In our tests on 80 compounds of Cu or Ag, HSE06 missed the measured gap by 0.35 eV on average, and was usually too narrow.", "The remaining notes are on the crystal's structure and ground state.", "The ground state's two gaps alone don't show whether spin–orbit coupling has inverted the bands.", "r²SCAN+rVV10 puts Cu's and Ag's filled d levels too high, so such a compound's gap is typically 0.6 to 1.1 eV too narrow, and can close."], "caution": "Some of these results are doubtful; see the notes after them.", "structure": {"cell": {"a": 5.883, "c": 11.514}, "sites": [["Ag", "2a", 0, 0, 0], ["Hg", "4d", 0, 0.5, 0.25], ["In", "2b", 0, 0, 0.5], ["S", "8i", 0.2457, 0.2457, 0.3789]], "relaxed_in": "r²SCAN+rVV10", "starting_structure": "a calculated one from the Alexandria database"}, "values": {"refractive_index_at_long_wavelengths": 2.75, "electronic_permittivity": 7.58, "refractive_index_at_589_nm": 2.74, "refractive_index_at_589_nm_by_polarisation": {"across c": 2.76, "along c": 2.7}, "birefringence_at_long_wavelengths": 0.02, "birefringence_at_589_nm": 0.067, "abbe_number": null, "onset_of_direct_absorption_at_1_per_μm_eV": 0.94, "onset_above_band_gap_eV": 0.05, "onset_of_direct_absorption_at_10_per_μm_eV": 2.26, "direct_absorption_at_589_nm_per_μm": 9.1, "efficiency_of_an_ideal_solar_cell_0.5_μm_thick_by_direct_absorption_percent": 27.8}, "ground_state": {"method": "r²SCAN+rVV10", "program": "dft", "energy_above_hull_meV_per_atom": 23, "magnetic_order": "none"}, "notes_on_the_results": {"notes": ["Every transition is moved up by 0.66 eV, which makes the least direct gap 0.88 eV, as in HSE06. That is also its band gap.", "The transition across r²SCAN+rVV10's least direct gap, at Γ, is allowed: its Kane energy 2|p|²/m is 1.9 eV, as a mean over polarisations (0.00 across c and 5.8 along c). Another strong transition lies only 0.11 eV higher, and isn't counted.", "Some polarisation reaches 1 per μm at 0.89 eV, and at 1.01 eV all of them do, a spread of 0.12 eV. By axis, it is first reached at 1.01 eV across c and 0.89 eV along c.", "Up to 8 eV, the mean ε₂, smoothed, has peaks of 5.3 at 3.3 eV, 5.2 at 4.1 eV and 7.1 at 6.1 eV.", "Light of 589 nm lies above the direct gap, so the index there is the real part of a complex one, which we haven't tested and which can change fast with the wavelength. The mean index rises by 0.0226 from 656 to 486 nm, for an Abbe number of 77.1, which doesn't count, since the crystal absorbs at or near those wavelengths.", "Sunlight (AM1.5G) offers 52.1 mA/cm² above the band gap of 0.88 eV, of which a film 500 nm thick on a mirror, with no reflection at its front, absorbs 50.5. With only the radiative loss of a perfect absorber with that gap, a film's efficiency would be 27.8%. That is as uncertain as the absorption near the edge.", "The shift exceeds the gap that it corrects, so the strength of the absorption near the edge is uncertain. If p, d or f levels of Hg form a band edge, spin–orbit coupling mixes them, which can shrink the spread between polarisations."]}, "run_times": {"this_property": ["HSE06 single point, 2 runs (8 atoms, 75 k-points): 24 to 26 s each on 16 vCPUs (AMD EPYC).", "HSE06 single point with band energies (8 atoms, 75 k-points, bands at 3 k-points): 45 s on 16 vCPUs (AMD EPYC).", "r²SCAN+rVV10 single point with independent-particle optics, 2 runs (8 atoms, 200 k-points): 19 s (1 k-point for the optics, 11 empty bands) and 4.8 min (37 empty bands) on 4 vCPUs (AMD EPYC).", "Together these used 46 vCPU-minutes."]}}